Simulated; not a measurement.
{"formula": "HfVCo4", "space_group": "F-43m", "property": "magnetic ground state among collinear orders", "method": {"name": "r²SCAN", "program": "dft", "known_error": "On metals of V to Ni other than oxides and halides in our tests, it told rightly whether a magnet has a net moment or is an antiferromagnet in 82 of 96, made strong magnets' net moments 14% too large on average, and gave moments to 13 of 22 that have no magnetic order. Its competing phases and elements may have used any of our builds. Put on one zero, their energies agreed within 0.13 meV per atom in nine of ten, but about one magnetic run in fifty ended in another state."}, "notes": ["The moments are spins alone, and a site's is that within a sphere whose radius is about 0.4 of its atom's shortest bond.", "The values with spin–orbit coupling rest on a further run, with no atom moved and the spins started along c. All the others leave it out.", "Moments that are too large can reverse the polarisation's sign, as they do in iron.", "r²SCAN puts the magnetic metals Cr, Fe and Co too low in energy beside many of their compounds, so one that has been made can seem unstable, most of all where that element is among its competing phases.", "In our tests r²SCAN made most magnetic metals' net moments too large, a few by over half. A weak moment can be several times too large, and even a large one may not be real."], "caution": "Some of these results are doubtful; see the notes after them.", "structure": {"cell": {"a": 6.757}, "sites": [["Hf", "4a", 0, 0, 0], ["V", "4c", 0.25, 0.25, 0.25], ["Co", "16e", 0.6245, 0.6245, 0.6245]], "relaxed_in": "r²SCAN", "starting_structure": "a calculated one from the Alexandria database"}, "values": {"magnetic_order": "ferromagnetic", "kind_of_order_is_decided_in_this_method": true, "net_moment_μB_per_formula_unit": 7.15, "magnetisation_T": 1.08, "site_moments_μB": {"Hf": -0.14, "V": 1.61, "Co": 1.53}, "spin_polarisation_at_fermi_level_percent": -65, "with_spin_orbit": {"sizes_of_spin_moments_μB": {"V": 1.6, "Co": 1.54}, "net_spin_moment_μB_per_formula_unit": 7.15}, "without_it_on_the_same_k_points": {"sizes_of_spin_moments_μB": {"V": 1.6, "Co": 1.54}, "net_spin_moment_μB_per_formula_unit": 7.15}, "list_of_orders": [{"order": "parallel spins", "energy_meV_per_magnetic_atom": 0}, {"order": "Co opposed to V (spins opposed in none of the Co–Co pairs at 2.38 Å, none at 2.40 Å and all of the Co–V pairs at 2.80 Å) (2.1 μB on V)", "energy_meV_per_magnetic_atom": 26}, {"order": "spins opposed in 2/3 of the Co–Co pairs at 2.38 Å, none at 2.40 Å and 1/3 of the Co–V pairs at 2.80 Å", "energy_meV_per_magnetic_atom": 71}]}, "ground_state": {"method": "r²SCAN", "program": "dft", "energy_above_hull_meV_per_atom": 79}, "notes_on_the_results": {"notes": ["By their coarse meshes of k-points, the list's energies can be several meV off.", "The polarisation is averaged over about 0.1 eV, and is negative since it favours the minority spin.", "This is the lowest state found from 11 collinear starts. The list's distances and energies, per V or Co atom, are from rougher runs with fewer k-points, on the structure relaxed from parallel spins. With the two compared states relaxed and with the full k-points, the best other state lies 23 meV per V or Co atom higher. The list leaves out further states, from +74 up."]}}